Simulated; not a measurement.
{"formula": "Sb", "space_group": "R-3m", "property": "surface energy and work function", "of": {"face": "(0 1 -1 2)", "termination": "Sb, with Sb at 0.21 Å beneath it as cut"}, "method": {"name": "r²SCAN+rVV10 on a slab", "program": "dft", "known_error": "In our r²SCAN tests, work functions were 0.2 eV too low on average and up to 0.7 (37 faces of 16 crystals), and five elements' mean surface energies within 21% of measurement; compounds' are untested."}, "notes": ["The surface stress is rough: in our test on one face of a metal, it went from 0.8 to 1.9 N/m with the mesh and the thickness.", "Layers, chains or molecules can stay where the learned potential left them, with forces under the limit, so the outer atoms' moves are unsure.", "The cut breaks 5.1 Sb–Sb (2.92 Å) bonds per nm², besides 5.1 Sb–Sb (3.38 Å) contacts, for the two new faces together.", "The slab is bare and stoichiometric. A learned potential (PET-OMat) chose its cut and starting positions, from which r²SCAN+rVV10 relaxed it. A reconstruction may have been missed, and no other thickness was tried.", "The values leave out spin–orbit coupling."], "structure": {"cell": {"a": 4.328, "c": 11.342}, "sites": [["Sb", "6c", 0, 0, 0.2333]], "relaxed_in": "r²SCAN+rVV10", "starting_structure": "a measured one from the Crystallography Open Database", "slab": {"atoms": 10, "thickness_A": 15.6, "surface_cell": {"a": 4.33, "b": 4.53, "gamma": 90.0}}}, "values": {"surface_energy_J_per_m2": 0.44, "work_function_eV": 4.26, "tensile_surface_stress_averaged_over_directions_N_per_m": -0.5, "outer_atoms_move_out_from_slab_middle_A": {"Sb": -0.28}}, "measured": ["The measured work function is 4.6 eV, from the energies of photoelectrons, on a crystalline evaporated film (Apker et al., Physical Review, 1949).", "A measured value depends on the face, and on how clean and flat the surface was.", "Measured on Sb (R-3m): work function 4.56 eV (approximate, photoelectric threshold)."], "ground_state": {"method": "r²SCAN+rVV10", "program": "dft", "energy_above_hull_meV_per_atom": 0, "magnetic_order": "none"}, "run_times": {"this_property": ["The learned potential PET-OMat, screening and relaxations of candidate slabs, 3 runs (at most 112 atoms): from 21 s (1 face) to 71 s (12 faces) on 16 vCPUs (AMD EPYC), summing to 2.0 min.", "r²SCAN+rVV10 relaxation in a fixed cell, 3 runs (cell with vacuum): from 21 s (8 atoms, 81 k-points, 4 steps) to 55 s (8 atoms, 81 k-points, 5 steps) on 16 vCPUs (AMD EPYC), summing to 2.0 min.", "r²SCAN+rVV10 single point, 4 runs: from 30 s (2 atoms, 3,211 k-points) to 52 s (2 atoms, 3,276 k-points) on 4 vCPUs, summing to 2.6 min.", "r²SCAN+rVV10 single point, 2 runs (cell with vacuum): 24 s (8 atoms, 169 k-points) and 26 s (10 atoms, 156 k-points) on 16 vCPUs (Intel Xeon).", "Together these used 88 vCPU-minutes.", "These runs were for 3 cuts of its faces together."]}}